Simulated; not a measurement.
{"material": "amorphous Er₂Ti₂O₇ on GaN", "family": "amorphous insulators on GaN and silicon carbide", "design": {"channel": "GaN", "host": "Ti", "guest": "Er", "share": 0.5, "nitrogen": 0}, "what": "one periodic stack of amorphous Er₂Ti₂O₇ and GaN(0001), with two interfaces", "formula": "Er20Ga120Ti20H18N120O79", "method": "Quenched from the melt with the learned potential PET-MAD, and partly relaxed in r²SCAN (our DFT code) with the channel's inner planes held. The barriers use this stack's line-up, HSE06 edges for the channel, and dielectric-dependent PBE0 edges for the vibrating glass. The channel is two mirrored halves, whose backs are capped with hydrogen and face each other across a gap.", "check_against_measurements": {"summary": "Barriers for holes were compared with 18 photoemission values from three groups, mostly of simple oxides on GaN. A change of insulator within one group's values was 0.63 eV off, against 1.03 eV for predicting no change, but among the metal oxides alone it was hardly better than predicting no change. Barriers for electrons failed the same check (1.6 eV off, no better than no change), and oxynitrides, the interface's own dipole and the other properties are unchecked.", "properties": {"barrier for holes": {"bar": "missed, with an error in a change of 0.63 eV, where 0.5 was allowed and predicting no change gives 1.03", "least_change_taken_as_resolved": "0.65 eV"}}, "failed": {"barrier for electrons": "an error in a change of 1.63 eV, against a bar of 0.50 and 1.60 for predicting no change"}}, "known_limit": "Against 12 measured cases on GaN and SiC, ten of this method's conduction edges were within about 0.8 eV, as often high as low. MgO's was about 3 eV too low, and that of an oxide of Al and Ti 1.5 eV too high. So a change in the barrier for electrons between insulators was no better than predicting none. Where our DFT code holds a lanthanide's 4f shell in the core, it uses pslibrary's PAW files with an added f projector. That projector was set by agreement with VASP, so a repeat in VASP isn't wholly independent.", "caveats": ["The learned potential treated Er as Y. DFT has Er with its 4f shell in the core, so the edges leave out any 4f levels.", "By our own rule, a cell is partly crystallised if its cations' strongest Bragg peak is over half a perfect crystal's. Glassy ones have 0.15 to 0.4 of it, and some lie between.", "The hybrid's gaps of these glasses can miss those of real films by about 2 eV either way. Silica's is 9.9 eV against a measured 8.9 (Afanas'ev and Stesmans, 2000), and MgO's barriers on GaN are 2.3 eV for holes and 0.1 for electrons, against a measured 1.2 and 2.8 (Supardan and colleagues, 2019)."], "against_photoemission": "This very pair wasn't compared. In the check's TiO₂ on GaN, the insulator's conduction edge over the channel's valence edge is 0.53 eV above one group's measured value, and the barrier for holes is 0.34 eV above one group's measured value. This design may miss by another amount.", "quench_ps": 13.8, "partly_crystallised": false, "strongest_bragg_peak_of_the_cations": 0.27, "barriers_ev": {"electrons": 1.351, "holes": 0.859}, "r2scan_gap_at_one_k_point_ev": 2.397, "largest_force_left_ev_angstrom": 0.299, "structure_from_learned_potential": {"lattice_angstrom": [[9.567, 5.524, 0.0], [-9.567, 5.524, 0.0], [0.0, 0.0, 45.467]], "sites_fractional": [["Ga", 0.0103, 0.5072, 0.6191], ["Ga", 0.1697, 0.8352, 0.6195], ["Ga", 0.998, 0.999, 0.6195], ["Ga", 0.1703, 0.3349, 0.6177], ["Ga", 0.3368, 0.667, 0.617], ["Ga", 0.3385, 0.1682, 0.6157], ["Ga", 0.5032, 0.5026, 0.6165], ["Ga", 0.6694, 0.8365, 0.6182], ["Ga", 0.5006, 0.0025, 0.6147], ["Ga", 0.6724, 0.3389, 0.6139], ["Ga", 0.8374, 0.6684, 0.6183], ["Ga", 0.833, 0.1668, 0.6168], ["N", 0.1729, 0.6722, 0.6034], ["N", 0.3329, 0.9991, 0.6022], ["N", 0.1674, 0.1661, 0.6044], ["N", 0.3342, 0.4999, 0.6026], ["N", 0.5026, 0.8345, 0.6033], ["N", 0.5031, 0.3368, 0.6022], ["N", 0.6704, 0.6701, 0.6038], ["N", 0.8358, 0.001, 0.6031], ["N", 0.6694, 0.1695, 0.6018], ["N", 0.8415, 0.5047, 0.603], ["N", 0.0035, 0.8362, 0.6043], ["N", 0.0029, 0.3353, 0.6044], ["Ga", 0.1674, 0.6678, 0.5605], ["Ga", 0.3323, 0.9989, 0.5597], ["Ga", 0.1659, 0.1662, 0.5607], ["Ga", 0.333, 0.4998, 0.5599], ["Ga", 0.5005, 0.8329, 0.5601], ["Ga", 0.5, 0.3339, 0.5594], ["Ga", 0.6677, 0.6675, 0.5605], ["Ga", 0.8339, 0.9998, 0.5603], ["Ga", 0.6674, 0.1669, 0.5592], ["Ga", 0.8356, 0.5017, 0.5601], ["Ga", 0.0009, 0.834, 0.561], ["Ga", 0.0005, 0.3341, 0.5607], ["N", 0.0, 0.5, 0.5459], ["N", 0.1667, 0.8333, 0.5459], ["N", 0.0, 0.0, 0.5459], ["N", 0.1667, 0.3333, 0.5459], ["N", 0.3333, 0.6667, 0.5459], ["N", 0.3333, 0.1667, 0.5459], ["N", 0.5, 0.5, 0.5459], ["N", 0.6667, 0.8333, 0.5459], ["N", 0.5, 0.0, 0.5459], ["N", 0.6667, 0.3333, 0.5459], ["N", 0.8333, 0.6667, 0.5459], ["N", 0.8333, 0.1667, 0.5459], ["Ga", 0.0, 0.5, 0.5028], ["Ga", 0.1667, 0.8333, 0.5028], ["Ga", 0.0, 0.0, 0.5028], ["Ga", 0.1667, 0.3333, 0.5028], ["Ga", 0.3333, 0.6667, 0.5028], ["Ga", 0.3333, 0.1667, 0.5028], ["Ga", 0.5, 0.5, 0.5028], ["Ga", 0.6667, 0.8333, 0.5028], ["Ga", 0.5, 0.0, 0.5028], ["Ga", 0.6667, 0.3333, 0.5028], ["Ga", 0.8333, 0.6667, 0.5028], ["Ga", 0.8333, 0.1667, 0.5028], ["N", 0.1667, 0.6667, 0.4888], ["N", 0.3333, 1.0, 0.4888], ["N", 0.1667, 0.1667, 0.4888], ["N", 0.3333, 0.5, 0.4888], ["N", 0.5, 0.8333, 0.4888], ["N", 0.5, 0.3333, 0.4888], ["N", 0.6667, 0.6667, 0.4888], ["N", 0.8333, 1.0, 0.4888], ["N", 0.6667, 0.1667, 0.4888], ["N", 0.8333, 0.5, 0.4888], ["N", 0.0, 0.8333, 0.4888], ["N", 1.0, 0.3333, 0.4888], ["Ga", 0.1667, 0.6667, 0.4457], ["Ga", 0.3333, 1.0, 0.4457], ["Ga", 0.1667, 0.1667, 0.4457], ["Ga", 0.3333, 0.5, 0.4457], ["Ga", 0.5, 0.8333, 0.4457], ["Ga", 0.5, 0.3333, 0.4457], ["Ga", 0.6667, 0.6667, 0.4457], ["Ga", 0.8333, 1.0, 0.4457], ["Ga", 0.6667, 0.1667, 0.4457], ["Ga", 0.8333, 0.5, 0.4457], ["Ga", 0.0, 0.8333, 0.4457], ["Ga", 1.0, 0.3333, 0.4457], ["N", 0.0, 0.5, 0.4316], ["N", 0.1667, 0.8333, 0.4316], ["N", 0.0, 0.0, 0.4316], ["N", 0.1667, 0.3333, 0.4316], ["N", 0.3333, 0.6667, 0.4316], ["N", 0.3333, 0.1667, 0.4316], ["N", 0.5, 0.5, 0.4316], ["N", 0.6667, 0.8333, 0.4316], ["N", 0.5, 0.0, 0.4316], ["N", 0.6667, 0.3333, 0.4316], ["N", 0.8333, 0.6667, 0.4316], ["N", 0.8333, 0.1667, 0.4316], ["Ga", 0.0, 0.5, 0.3886], ["Ga", 0.1667, 0.8333, 0.3886], ["Ga", 0.0, 0.0, 0.3886], ["Ga", 0.1667, 0.3333, 0.3886], ["Ga", 0.3333, 0.6667, 0.3886], ["Ga", 0.3333, 0.1667, 0.3886], ["Ga", 0.5, 0.5, 0.3886], ["Ga", 0.6667, 0.8333, 0.3886], ["Ga", 0.5, 0.0, 0.3886], ["Ga", 0.6667, 0.3333, 0.3886], ["Ga", 0.8333, 0.6667, 0.3886], ["Ga", 0.8333, 0.1667, 0.3886], ["N", 0.1667, 0.6667, 0.3745], ["N", 0.3333, 1.0, 0.3745], ["N", 0.1667, 0.1667, 0.3745], ["N", 0.3333, 0.5, 0.3745], ["N", 0.5, 0.8333, 0.3745], ["N", 0.5, 0.3333, 0.3745], ["N", 0.6667, 0.6667, 0.3745], ["N", 0.8333, 1.0, 0.3745], ["N", 0.6667, 0.1667, 0.3745], ["N", 0.8333, 0.5, 0.3745], ["N", 0.0, 0.8333, 0.3745], ["N", 1.0, 0.3333, 0.3745], ["H", 0.3333, 1.0, 0.3521], ["H", 0.1667, 0.1667, 0.3521], ["H", 0.3333, 0.5, 0.3521], ["H", 0.5, 0.8333, 0.3521], ["H", 0.6667, 0.6667, 0.3521], ["H", 0.6667, 0.1667, 0.3521], ["H", 0.8333, 0.5, 0.3521], ["H", 0.0, 0.8333, 0.3521], ["H", 1.0, 0.3333, 0.3521], ["Ga", 0.9985, 0.4961, 0.9997], ["Ga", 0.1687, 0.8327, 0.9981], ["Ga", 0.9997, 0.998, 0.0071], ["Ga", 0.1667, 0.3353, 0.0003], ["Ga", 0.331, 0.6647, 1.0], ["Ga", 0.3354, 0.1668, 0.9999], ["Ga", 0.499, 0.4988, 0.9996], ["Ga", 0.6615, 0.8264, 0.9997], ["Ga", 0.4994, 0.9958, 0.0022], ["Ga", 0.6677, 0.3331, 0.9996], ["Ga", 0.831, 0.6614, 0.9984], ["Ga", 0.8288, 0.1621, 0.9977], ["N", 0.1646, 0.6655, 0.0138], ["N", 0.3321, 0.9984, 0.0142], ["N", 0.1663, 0.167, 0.014], ["N", 0.3336, 0.4993, 0.0146], ["N", 0.4977, 0.8283, 0.0151], ["N", 0.5007, 0.3333, 0.0141], ["N", 0.6677, 0.6647, 0.014], ["N", 0.8304, 0.9964, 0.0131], ["N", 0.6666, 0.1656, 0.014], ["N", 0.8345, 0.4988, 0.0144], ["N", 0.9994, 0.8301, 0.0133], ["N", 0.9954, 0.3264, 0.0135], ["Ga", 0.1666, 0.6665, 0.0566], ["Ga", 0.3328, 0.9995, 0.057], ["Ga", 0.1686, 0.1687, 0.0577], ["Ga", 0.3341, 0.5005, 0.0571], ["Ga", 0.4992, 0.832, 0.0575], ["Ga", 0.5008, 0.3339, 0.0569], ["Ga", 0.667, 0.6662, 0.0567], ["Ga", 0.8311, 0.9999, 0.0574], ["Ga", 0.6671, 0.1674, 0.0569], ["Ga", 0.8336, 0.4997, 0.0569], ["Ga", 0.9999, 0.8305, 0.0573], ["Ga", 0.999, 0.3324, 0.0566], ["N", 0.0, 0.5, 0.0712], ["N", 0.1667, 0.8333, 0.0712], ["N", 0.0, 0.0, 0.0712], ["N", 0.1667, 0.3333, 0.0712], ["N", 0.3333, 0.6667, 0.0712], ["N", 0.3333, 0.1667, 0.0712], ["N", 0.5, 0.5, 0.0712], ["N", 0.6667, 0.8333, 0.0712], ["N", 0.5, 0.0, 0.0712], ["N", 0.6667, 0.3333, 0.0712], ["N", 0.8333, 0.6667, 0.0712], ["N", 0.8333, 0.1667, 0.0712], ["Ga", 0.0, 0.5, 0.1142], ["Ga", 0.1667, 0.8333, 0.1142], ["Ga", 0.0, 0.0, 0.1142], ["Ga", 0.1667, 0.3333, 0.1142], ["Ga", 0.3333, 0.6667, 0.1142], ["Ga", 0.3333, 0.1667, 0.1142], ["Ga", 0.5, 0.5, 0.1142], ["Ga", 0.6667, 0.8333, 0.1142], ["Ga", 0.5, 0.0, 0.1142], ["Ga", 0.6667, 0.3333, 0.1142], ["Ga", 0.8333, 0.6667, 0.1142], ["Ga", 0.8333, 0.1667, 0.1142], ["N", 0.1667, 0.6667, 0.1283], ["N", 0.3333, 1.0, 0.1283], ["N", 0.1667, 0.1667, 0.1283], ["N", 0.3333, 0.5, 0.1283], ["N", 0.5, 0.8333, 0.1283], ["N", 0.5, 0.3333, 0.1283], ["N", 0.6667, 0.6667, 0.1283], ["N", 0.8333, 1.0, 0.1283], ["N", 0.6667, 0.1667, 0.1283], ["N", 0.8333, 0.5, 0.1283], ["N", 0.0, 0.8333, 0.1283], ["N", 1.0, 0.3333, 0.1283], ["Ga", 0.1667, 0.6667, 0.1714], ["Ga", 0.3333, 1.0, 0.1714], ["Ga", 0.1667, 0.1667, 0.1714], ["Ga", 0.3333, 0.5, 0.1714], ["Ga", 0.5, 0.8333, 0.1714], ["Ga", 0.5, 0.3333, 0.1714], ["Ga", 0.6667, 0.6667, 0.1714], ["Ga", 0.8333, 1.0, 0.1714], ["Ga", 0.6667, 0.1667, 0.1714], ["Ga", 0.8333, 0.5, 0.1714], ["Ga", 0.0, 0.8333, 0.1714], ["Ga", 1.0, 0.3333, 0.1714], ["N", 0.0, 0.5, 0.1854], ["N", 0.1667, 0.8333, 0.1854], ["N", 0.0, 0.0, 0.1854], ["N", 0.1667, 0.3333, 0.1854], ["N", 0.3333, 0.6667, 0.1854], ["N", 0.3333, 0.1667, 0.1854], ["N", 0.5, 0.5, 0.1854], ["N", 0.6667, 0.8333, 0.1854], ["N", 0.5, 0.0, 0.1854], ["N", 0.6667, 0.3333, 0.1854], ["N", 0.8333, 0.6667, 0.1854], ["N", 0.8333, 0.1667, 0.1854], ["Ga", 0.0, 0.5, 0.2285], ["Ga", 0.1667, 0.8333, 0.2285], ["Ga", 0.0, 0.0, 0.2285], ["Ga", 0.1667, 0.3333, 0.2285], ["Ga", 0.3333, 0.6667, 0.2285], ["Ga", 0.3333, 0.1667, 0.2285], ["Ga", 0.5, 0.5, 0.2285], ["Ga", 0.6667, 0.8333, 0.2285], ["Ga", 0.5, 0.0, 0.2285], ["Ga", 0.6667, 0.3333, 0.2285], ["Ga", 0.8333, 0.6667, 0.2285], ["Ga", 0.8333, 0.1667, 0.2285], ["N", 0.1667, 0.6667, 0.2426], ["N", 0.3333, 1.0, 0.2426], ["N", 0.1667, 0.1667, 0.2426], ["N", 0.3333, 0.5, 0.2426], ["N", 0.5, 0.8333, 0.2426], ["N", 0.5, 0.3333, 0.2426], ["N", 0.6667, 0.6667, 0.2426], ["N", 0.8333, 1.0, 0.2426], ["N", 0.6667, 0.1667, 0.2426], ["N", 0.8333, 0.5, 0.2426], ["N", 0.0, 0.8333, 0.2426], ["N", 1.0, 0.3333, 0.2426], ["H", 0.3333, 1.0, 0.265], ["H", 0.1667, 0.1667, 0.265], ["H", 0.3333, 0.5, 0.265], ["H", 0.5, 0.8333, 0.265], ["H", 0.6667, 0.6667, 0.265], ["H", 0.6667, 0.1667, 0.265], ["H", 0.8333, 0.5, 0.265], ["H", 0.0, 0.8333, 0.265], ["H", 1.0, 0.3333, 0.265], ["O", 0.3283, 0.1663, 0.9603], ["Er", 0.8287, 0.3118, 0.926], ["O", 0.6748, 0.3473, 0.6553], ["O", 0.6259, 0.7272, 0.7251], ["O", 0.2888, 0.9927, 0.7236], ["O", 0.5186, 0.3448, 0.9141], ["O", 0.4813, 0.5376, 0.7694], ["O", 0.7948, 0.1335, 0.9572], ["O", 0.5629, 0.0035, 0.8437], ["O", 0.6111, 0.1078, 0.9135], ["O", 0.121, 0.1392, 0.7152], ["O", 0.1786, 0.3556, 0.96], ["Ti", 0.6303, 0.986, 0.9362], ["Er", 0.3509, 0.0152, 0.9332], ["Ti", 0.4547, 0.1313, 0.7408], ["O", 0.7046, 0.1715, 0.7991], ["O", 0.8689, 0.1128, 0.8289], ["O", 0.0625, 0.5194, 0.9081], ["Er", 0.0036, 0.6765, 0.929], ["Er", 0.1864, 0.0287, 0.6843], ["O", 0.4909, 0.8603, 0.7007], ["Er", 0.7607, 0.1872, 0.7448], ["O", 0.2481, 0.6049, 0.8617], ["Ti", 0.8207, 0.97, 0.8014], ["O", 0.4954, 0.9758, 0.962], ["O", 0.6389, 0.6438, 0.9135], ["Er", 0.0226, 0.4677, 0.8612], ["Ti", 0.3986, 0.2306, 0.798], ["Er", 0.8571, 0.4974, 0.6829], ["O", 0.9435, 0.3315, 0.7133], ["Ti", 0.9658, 0.1529, 0.8795], ["O", 0.0698, 0.8118, 0.7757], ["Er", 0.4881, 0.9437, 0.7944], ["O", 0.0697, 0.2589, 0.9092], ["O", 0.0863, 0.0829, 0.8617], ["O", 0.1931, 0.4464, 0.7635], ["O", 0.8602, 0.2495, 0.8765], ["O", 0.346, 0.3547, 0.8767], ["O", 0.2124, 0.2032, 0.8028], ["Ti", 0.3641, 0.5596, 0.746], ["O", 0.3885, 0.0681, 0.7848], ["O", 0.2973, 0.7991, 0.8178], ["O", 0.9647, 0.0755, 0.7759], ["O", 0.7947, 0.4877, 0.9093], ["Er", 0.5969, 0.6054, 0.8118], ["O", 0.8235, 0.9893, 0.892], ["O", 0.4842, 0.5051, 0.6567], ["O", 0.7641, 0.0109, 0.7128], ["O", 0.8361, 0.6625, 0.6586], ["O", 0.4049, 0.4755, 0.7135], ["Er", 0.5787, 0.4567, 0.7385], ["Er", 0.7799, 0.4135, 0.7963], ["O", 0.6837, 0.351, 0.9594], ["Er", 0.5699, 0.3602, 0.8665], ["O", 0.1837, 0.3397, 0.66], ["O", 0.5673, 0.3853, 0.804], ["Er", 0.7592, 0.7745, 0.8751], ["Ti", 0.134, 0.9363, 0.8793], ["O", 0.829, 0.6441, 0.9584], ["O", 0.1849, 0.8492, 0.6604], ["O", 0.0269, 0.6138, 0.7281], ["Ti", 0.5123, 0.6684, 0.9337], ["Ti", 0.063, 0.4694, 0.7373], ["O", 0.3728, 0.2425, 0.7564], ["Er", 0.2617, 0.746, 0.6898], ["O", 0.5078, 0.5107, 0.959], ["Ti", 0.652, 0.0027, 0.6782], ["O", 0.9694, 0.8082, 0.8951], ["Er", 0.069, 0.2898, 0.7973], ["Er", 0.7937, 0.7874, 0.6902], ["O", 0.4854, 0.2591, 0.7072], ["Er", 0.9948, 0.1864, 0.687], ["Ti", 0.1193, 0.7614, 0.8122], ["O", 0.0326, 0.535, 0.6589], ["O", 0.541, 0.0213, 0.7487], ["Ti", 0.9264, 0.6982, 0.746], ["O", 0.1091, 0.3257, 0.8457], ["O", 0.7843, 0.6014, 0.7733], ["O", 0.6731, 0.5671, 0.8527], ["O", 0.8163, 0.1455, 0.6572], ["O", 0.4131, 0.7421, 0.7555], ["O", 0.5139, 0.8218, 0.9122], ["Ti", 0.3624, 0.5308, 0.8624], ["O", 0.1693, 0.8387, 0.9578], ["O", 0.3779, 0.1918, 0.8404], ["Ti", 0.1807, 0.4972, 0.9373], ["O", 0.6519, 0.3043, 0.7523], ["O", 0.6471, 0.1605, 0.6997], ["O", 0.7811, 0.5941, 0.7153], ["O", 0.316, 0.6446, 0.9591], ["O", 0.3724, 0.4605, 0.8271], ["O", 0.6752, 0.8582, 0.659], ["Ti", 0.6615, 0.482, 0.9354], ["Ti", 0.7283, 0.1618, 0.8394], ["O", 0.6682, 0.9094, 0.7778], ["O", 0.6344, 0.8201, 0.9596], ["O", 0.337, 0.528, 0.9128], ["O", 0.967, 0.8575, 0.7258], ["O", 0.9391, 0.3713, 0.7705], ["O", 0.7878, 0.8222, 0.823], ["O", 0.2259, 0.5519, 0.7123], ["O", 0.1098, 0.8664, 0.8406], ["O", 0.5154, 0.0254, 0.6554], ["O", 0.3384, 0.6489, 0.6581], ["Er", 0.2931, 0.2909, 0.925], ["O", 0.2485, 0.8631, 0.8936], ["Ti", 0.2367, 0.2384, 0.846], ["Ti", 0.3424, 0.4954, 0.6767], ["Ti", 0.5831, 0.8552, 0.7349], ["O", 0.5207, 0.701, 0.8576], ["O", 0.7383, 0.334, 0.8436], ["O", 0.3623, 0.1615, 0.6559], ["Ti", 0.5363, 0.1992, 0.6748], ["Er", 0.1351, 0.0422, 0.7555], ["O", 0.2362, 0.0849, 0.9049], ["Er", 0.4022, 0.8247, 0.869], ["O", 0.9982, 0.573, 0.8205], ["O", 0.9928, 0.0004, 0.6611], ["O", 0.0084, 0.4859, 0.9594]]}, "structure_after_r2scan": {"lattice_angstrom": [[9.567, 5.524, 0.0], [-9.567, 5.524, 0.0], [0.0, 0.0, 45.467]], "sites_fractional": [["Ga", 0.0117, 0.5099, 0.6195], ["Ga", 0.1725, 0.8388, 0.6194], ["Ga", 0.0058, 0.0026, 0.6191], ["Ga", 0.1727, 0.3355, 0.6173], ["Ga", 0.3386, 0.667, 0.6169], ["Ga", 0.3415, 0.1705, 0.6154], ["Ga", 0.5042, 0.5033, 0.617], ["Ga", 0.6717, 0.8366, 0.6183], ["Ga", 0.5025, 0.0031, 0.6139], ["Ga", 0.6734, 0.3396, 0.6146], ["Ga", 0.8379, 0.6724, 0.6194], ["Ga", 0.8349, 0.1658, 0.6171], ["N", 0.1748, 0.6737, 0.6036], ["N", 0.3354, 0.001, 0.6019], ["N", 0.1721, 0.1694, 0.6034], ["N", 0.3364, 0.5006, 0.6024], ["N", 0.5048, 0.8352, 0.6033], ["N", 0.5066, 0.3395, 0.6021], ["N", 0.6712, 0.6705, 0.6039], ["N", 0.8389, 0.0012, 0.6033], ["N", 0.6726, 0.1715, 0.602], ["N", 0.8424, 0.5072, 0.604], ["N", 0.0049, 0.8362, 0.6044], ["N", 0.004, 0.3369, 0.605], ["Ga", 0.1676, 0.6681, 0.5607], ["Ga", 0.3323, 0.9991, 0.5595], ["Ga", 0.1666, 0.1667, 0.5604], ["Ga", 0.3334, 0.4998, 0.5599], ["Ga", 0.5006, 0.8327, 0.5601], ["Ga", 0.5006, 0.3344, 0.5595], ["Ga", 0.6677, 0.6674, 0.5607], ["Ga", 0.8343, 0.9996, 0.5605], ["Ga", 0.668, 0.1675, 0.5594], ["Ga", 0.8356, 0.5022, 0.5606], ["Ga", 0.0008, 0.8338, 0.5611], ["Ga", 0.0005, 0.3343, 0.561], ["N", 0.0, 0.5, 0.5459], ["N", 0.1667, 0.8333, 0.5459], ["N", 0.0, 0.0, 0.5459], ["N", 0.1667, 0.3333, 0.5459], ["N", 0.3333, 0.6667, 0.5459], ["N", 0.3333, 0.1667, 0.5459], ["N", 0.5, 0.5, 0.5459], ["N", 0.6667, 0.8333, 0.5459], ["N", 0.5, 0.0, 0.5459], ["N", 0.6667, 0.3333, 0.5459], ["N", 0.8333, 0.6667, 0.5459], ["N", 0.8333, 0.1667, 0.5459], ["Ga", 0.0, 0.5, 0.5028], ["Ga", 0.1667, 0.8333, 0.5028], ["Ga", 0.0, 0.0, 0.5028], ["Ga", 0.1667, 0.3333, 0.5028], ["Ga", 0.3333, 0.6667, 0.5028], ["Ga", 0.3333, 0.1667, 0.5028], ["Ga", 0.5, 0.5, 0.5028], ["Ga", 0.6667, 0.8333, 0.5028], ["Ga", 0.5, 0.0, 0.5028], ["Ga", 0.6667, 0.3333, 0.5028], ["Ga", 0.8333, 0.6667, 0.5028], ["Ga", 0.8333, 0.1667, 0.5028], ["N", 0.1667, 0.6667, 0.4888], ["N", 0.3333, 1.0, 0.4888], ["N", 0.1667, 0.1667, 0.4888], ["N", 0.3333, 0.5, 0.4888], ["N", 0.5, 0.8333, 0.4888], ["N", 0.5, 0.3333, 0.4888], ["N", 0.6667, 0.6667, 0.4888], ["N", 0.8333, 1.0, 0.4888], ["N", 0.6667, 0.1667, 0.4888], ["N", 0.8333, 0.5, 0.4888], ["N", 0.0, 0.8333, 0.4888], ["N", 1.0, 0.3333, 0.4888], ["Ga", 0.1667, 0.6667, 0.4457], ["Ga", 0.3333, 1.0, 0.4457], ["Ga", 0.1667, 0.1667, 0.4457], ["Ga", 0.3333, 0.5, 0.4457], ["Ga", 0.5, 0.8333, 0.4457], ["Ga", 0.5, 0.3333, 0.4457], ["Ga", 0.6667, 0.6667, 0.4457], ["Ga", 0.8333, 1.0, 0.4457], ["Ga", 0.6667, 0.1667, 0.4457], ["Ga", 0.8333, 0.5, 0.4457], ["Ga", 0.0, 0.8333, 0.4457], ["Ga", 1.0, 0.3333, 0.4457], ["N", 0.0, 0.5, 0.4316], ["N", 0.1667, 0.8333, 0.4316], ["N", 0.0, 0.0, 0.4316], ["N", 0.1667, 0.3333, 0.4316], ["N", 0.3333, 0.6667, 0.4316], ["N", 0.3333, 0.1667, 0.4316], ["N", 0.5, 0.5, 0.4316], ["N", 0.6667, 0.8333, 0.4316], ["N", 0.5, 0.0, 0.4316], ["N", 0.6667, 0.3333, 0.4316], ["N", 0.8333, 0.6667, 0.4316], ["N", 0.8333, 0.1667, 0.4316], ["Ga", 0.0, 0.5, 0.3886], ["Ga", 0.1667, 0.8333, 0.3886], ["Ga", 0.0, 0.0, 0.3886], ["Ga", 0.1667, 0.3333, 0.3886], ["Ga", 0.3333, 0.6667, 0.3886], ["Ga", 0.3333, 0.1667, 0.3886], ["Ga", 0.5, 0.5, 0.3886], ["Ga", 0.6667, 0.8333, 0.3886], ["Ga", 0.5, 0.0, 0.3886], ["Ga", 0.6667, 0.3333, 0.3886], ["Ga", 0.8333, 0.6667, 0.3886], ["Ga", 0.8333, 0.1667, 0.3886], ["N", 0.1667, 0.6667, 0.3745], ["N", 0.3333, 1.0, 0.3745], ["N", 0.1667, 0.1667, 0.3745], ["N", 0.3333, 0.5, 0.3745], ["N", 0.5, 0.8333, 0.3745], ["N", 0.5, 0.3333, 0.3745], ["N", 0.6667, 0.6667, 0.3745], ["N", 0.8333, 1.0, 0.3745], ["N", 0.6667, 0.1667, 0.3745], ["N", 0.8333, 0.5, 0.3745], ["N", 0.0, 0.8333, 0.3745], ["N", 1.0, 0.3333, 0.3745], ["H", 0.3333, 1.0, 0.3521], ["H", 0.1667, 0.1667, 0.3521], ["H", 0.3333, 0.5, 0.3521], ["H", 0.5, 0.8333, 0.3521], ["H", 0.6667, 0.6667, 0.3521], ["H", 0.6667, 0.1667, 0.3521], ["H", 0.8333, 0.5, 0.3521], ["H", 0.0, 0.8333, 0.3521], ["H", 1.0, 0.3333, 0.3521], ["Ga", 0.9947, 0.4959, 0.9992], ["Ga", 0.1634, 0.8304, 0.9981], ["Ga", 0.9972, 0.9982, 0.0065], ["Ga", 0.1632, 0.3341, 0.9998], ["Ga", 0.3277, 0.6645, 0.0008], ["Ga", 0.3309, 0.1665, 0.9987], ["Ga", 0.4974, 0.4993, 0.0001], ["Ga", 0.6592, 0.827, 0.9995], ["Ga", 0.4964, 0.9965, 0.0012], ["Ga", 0.6647, 0.3323, 0.9989], ["Ga", 0.8276, 0.6606, 0.9978], ["Ga", 0.8261, 0.1628, 0.9972], ["N", 0.1609, 0.6646, 0.014], ["N", 0.3285, 0.998, 0.0135], ["N", 0.1639, 0.1671, 0.014], ["N", 0.3305, 0.4981, 0.0144], ["N", 0.4954, 0.8296, 0.0148], ["N", 0.4974, 0.3318, 0.0135], ["N", 0.6661, 0.6657, 0.014], ["N", 0.8282, 0.9973, 0.0129], ["N", 0.6636, 0.1652, 0.0137], ["N", 0.8307, 0.498, 0.0141], ["N", 0.9957, 0.8296, 0.0132], ["N", 0.9931, 0.3269, 0.0133], ["Ga", 0.1657, 0.6663, 0.0567], ["Ga", 0.3325, 0.9996, 0.0565], ["Ga", 0.1683, 0.1687, 0.0575], ["Ga", 0.3335, 0.5001, 0.057], ["Ga", 0.499, 0.8326, 0.0573], ["Ga", 0.5003, 0.3334, 0.0565], ["Ga", 0.667, 0.6665, 0.0566], ["Ga", 0.8308, 0.0001, 0.0571], ["Ga", 0.6666, 0.1673, 0.0566], ["Ga", 0.833, 0.4996, 0.0566], ["Ga", 0.9993, 0.8305, 0.057], ["Ga", 0.9986, 0.3325, 0.0563], ["N", 0.0, 0.5, 0.0712], ["N", 0.1667, 0.8333, 0.0712], ["N", 0.0, 0.0, 0.0712], ["N", 0.1667, 0.3333, 0.0712], ["N", 0.3333, 0.6667, 0.0712], ["N", 0.3333, 0.1667, 0.0712], ["N", 0.5, 0.5, 0.0712], ["N", 0.6667, 0.8333, 0.0712], ["N", 0.5, 0.0, 0.0712], ["N", 0.6667, 0.3333, 0.0712], ["N", 0.8333, 0.6667, 0.0712], ["N", 0.8333, 0.1667, 0.0712], ["Ga", 0.0, 0.5, 0.1142], ["Ga", 0.1667, 0.8333, 0.1142], ["Ga", 0.0, 0.0, 0.1142], ["Ga", 0.1667, 0.3333, 0.1142], ["Ga", 0.3333, 0.6667, 0.1142], ["Ga", 0.3333, 0.1667, 0.1142], ["Ga", 0.5, 0.5, 0.1142], ["Ga", 0.6667, 0.8333, 0.1142], ["Ga", 0.5, 0.0, 0.1142], ["Ga", 0.6667, 0.3333, 0.1142], ["Ga", 0.8333, 0.6667, 0.1142], ["Ga", 0.8333, 0.1667, 0.1142], ["N", 0.1667, 0.6667, 0.1283], ["N", 0.3333, 1.0, 0.1283], ["N", 0.1667, 0.1667, 0.1283], ["N", 0.3333, 0.5, 0.1283], ["N", 0.5, 0.8333, 0.1283], ["N", 0.5, 0.3333, 0.1283], ["N", 0.6667, 0.6667, 0.1283], ["N", 0.8333, 1.0, 0.1283], ["N", 0.6667, 0.1667, 0.1283], ["N", 0.8333, 0.5, 0.1283], ["N", 0.0, 0.8333, 0.1283], ["N", 1.0, 0.3333, 0.1283], ["Ga", 0.1667, 0.6667, 0.1714], ["Ga", 0.3333, 1.0, 0.1714], ["Ga", 0.1667, 0.1667, 0.1714], ["Ga", 0.3333, 0.5, 0.1714], ["Ga", 0.5, 0.8333, 0.1714], ["Ga", 0.5, 0.3333, 0.1714], ["Ga", 0.6667, 0.6667, 0.1714], ["Ga", 0.8333, 1.0, 0.1714], ["Ga", 0.6667, 0.1667, 0.1714], ["Ga", 0.8333, 0.5, 0.1714], ["Ga", 0.0, 0.8333, 0.1714], ["Ga", 1.0, 0.3333, 0.1714], ["N", 0.0, 0.5, 0.1854], ["N", 0.1667, 0.8333, 0.1854], ["N", 0.0, 0.0, 0.1854], ["N", 0.1667, 0.3333, 0.1854], ["N", 0.3333, 0.6667, 0.1854], ["N", 0.3333, 0.1667, 0.1854], ["N", 0.5, 0.5, 0.1854], ["N", 0.6667, 0.8333, 0.1854], ["N", 0.5, 0.0, 0.1854], ["N", 0.6667, 0.3333, 0.1854], ["N", 0.8333, 0.6667, 0.1854], ["N", 0.8333, 0.1667, 0.1854], ["Ga", 0.0, 0.5, 0.2285], ["Ga", 0.1667, 0.8333, 0.2285], ["Ga", 0.0, 0.0, 0.2285], ["Ga", 0.1667, 0.3333, 0.2285], ["Ga", 0.3333, 0.6667, 0.2285], ["Ga", 0.3333, 0.1667, 0.2285], ["Ga", 0.5, 0.5, 0.2285], ["Ga", 0.6667, 0.8333, 0.2285], ["Ga", 0.5, 0.0, 0.2285], ["Ga", 0.6667, 0.3333, 0.2285], ["Ga", 0.8333, 0.6667, 0.2285], ["Ga", 0.8333, 0.1667, 0.2285], ["N", 0.1667, 0.6667, 0.2426], ["N", 0.3333, 1.0, 0.2426], ["N", 0.1667, 0.1667, 0.2426], ["N", 0.3333, 0.5, 0.2426], ["N", 0.5, 0.8333, 0.2426], ["N", 0.5, 0.3333, 0.2426], ["N", 0.6667, 0.6667, 0.2426], ["N", 0.8333, 1.0, 0.2426], ["N", 0.6667, 0.1667, 0.2426], ["N", 0.8333, 0.5, 0.2426], ["N", 0.0, 0.8333, 0.2426], ["N", 1.0, 0.3333, 0.2426], ["H", 0.3333, 1.0, 0.265], ["H", 0.1667, 0.1667, 0.265], ["H", 0.3333, 0.5, 0.265], ["H", 0.5, 0.8333, 0.265], ["H", 0.6667, 0.6667, 0.265], ["H", 0.6667, 0.1667, 0.265], ["H", 0.8333, 0.5, 0.265], ["H", 0.0, 0.8333, 0.265], ["H", 1.0, 0.3333, 0.265], ["O", 0.3098, 0.1593, 0.9591], ["Er", 0.82, 0.3097, 0.9251], ["O", 0.676, 0.3464, 0.6563], ["O", 0.5597, 0.6909, 0.719], ["O", 0.2538, 0.9571, 0.7281], ["O", 0.5072, 0.346, 0.9134], ["O", 0.4817, 0.5201, 0.7656], ["O", 0.7901, 0.1376, 0.9569], ["O", 0.5403, 0.9924, 0.8425], ["O", 0.6199, 0.1092, 0.9115], ["O", 0.1032, 0.1088, 0.7157], ["O", 0.1659, 0.3467, 0.9592], ["Ti", 0.6247, 0.9855, 0.9359], ["Er", 0.3267, 0.0005, 0.934], ["Ti", 0.4216, 0.0882, 0.7446], ["O", 0.7274, 0.1615, 0.7994], ["O", 0.8403, 0.0695, 0.8357], ["O", 0.0609, 0.514, 0.9078], ["Er", 0.9941, 0.6673, 0.928], ["Er", 0.2106, 0.0386, 0.6854], ["O", 0.4605, 0.859, 0.6983], ["Er", 0.7513, 0.1727, 0.7443], ["O", 0.2711, 0.5978, 0.8635], ["Ti", 0.806, 0.9447, 0.8054], ["O", 0.4888, 0.9847, 0.9608], ["O", 0.6331, 0.6435, 0.9129], ["Er", 0.0484, 0.4595, 0.8616], ["Ti", 0.3842, 0.2086, 0.7998], ["Er", 0.8477, 0.5082, 0.6821], ["O", 0.9456, 0.3011, 0.7144], ["Ti", 0.9401, 0.1281, 0.8789], ["O", 0.0498, 0.7783, 0.7754], ["Er", 0.4737, 0.9077, 0.7962], ["O", 0.0684, 0.2449, 0.9044], ["O", 0.0672, 0.0647, 0.8604], ["O", 0.1829, 0.424, 0.7607], ["O", 0.8574, 0.2482, 0.8748], ["O", 0.3375, 0.3569, 0.8729], ["O", 0.2051, 0.202, 0.8031], ["Ti", 0.36, 0.5409, 0.7438], ["O", 0.3917, 0.0504, 0.7879], ["O", 0.2758, 0.7662, 0.8155], ["O", 0.9455, 0.0567, 0.7779], ["O", 0.7882, 0.4842, 0.9093], ["Er", 0.6074, 0.6005, 0.8059], ["O", 0.8065, 0.9734, 0.8955], ["O", 0.4857, 0.5051, 0.6573], ["O", 0.7338, 0.9748, 0.7137], ["O", 0.8295, 0.6699, 0.6601], ["O", 0.3763, 0.4274, 0.7128], ["Er", 0.5486, 0.4065, 0.7378], ["Er", 0.7625, 0.3839, 0.797], ["O", 0.6756, 0.3461, 0.9584], ["Er", 0.5432, 0.3429, 0.8665], ["O", 0.1841, 0.3375, 0.6594], ["O", 0.5505, 0.3673, 0.8023], ["Er", 0.75, 0.7673, 0.8742], ["Ti", 0.127, 0.9251, 0.8784], ["O", 0.8246, 0.6404, 0.9578], ["O", 0.1911, 0.8577, 0.6601], ["O", 0.0029, 0.5901, 0.7238], ["Ti", 0.5077, 0.6636, 0.9344], ["Ti", 0.0544, 0.4519, 0.7357], ["O", 0.3468, 0.2041, 0.7576], ["Er", 0.2274, 0.7142, 0.6861], ["O", 0.5114, 0.5156, 0.9598], ["Ti", 0.6555, 0.9973, 0.6781], ["O", 0.9619, 0.7997, 0.8945], ["Er", 0.0532, 0.2744, 0.7939], ["Er", 0.7539, 0.7595, 0.6951], ["O", 0.4506, 0.2001, 0.7081], ["Er", 0.0058, 0.178, 0.6851], ["Ti", 0.1012, 0.7331, 0.8128], ["O", 0.0322, 0.5467, 0.6595], ["O", 0.5349, 0.998, 0.7507], ["Ti", 0.9059, 0.6699, 0.7473], ["O", 0.0958, 0.3108, 0.84], ["O", 0.7696, 0.572, 0.7747], ["O", 0.6167, 0.5502, 0.8532], ["O", 0.8211, 0.1352, 0.6576], ["O", 0.3895, 0.7194, 0.756], ["O", 0.4993, 0.8173, 0.9142], ["Ti", 0.4081, 0.5495, 0.8579], ["O", 0.1549, 0.8303, 0.9576], ["O", 0.3589, 0.1782, 0.841], ["Ti", 0.1787, 0.4981, 0.9382], ["O", 0.6344, 0.2754, 0.7531], ["O", 0.6611, 0.1605, 0.6992], ["O", 0.7446, 0.5658, 0.7157], ["O", 0.3092, 0.6443, 0.9604], ["O", 0.3879, 0.4991, 0.8213], ["O", 0.6718, 0.8506, 0.6593], ["Ti", 0.6545, 0.4789, 0.935], ["Ti", 0.713, 0.1468, 0.8408], ["O", 0.641, 0.856, 0.7859], ["O", 0.6305, 0.8222, 0.9598], ["O", 0.3342, 0.5186, 0.9165], ["O", 0.9194, 0.8264, 0.7311], ["O", 0.9296, 0.3677, 0.7684], ["O", 0.8007, 0.7983, 0.8233], ["O", 0.2229, 0.5399, 0.7106], ["O", 0.1057, 0.8506, 0.8402], ["O", 0.5247, 0.0287, 0.6543], ["O", 0.3311, 0.6409, 0.6574], ["Er", 0.2795, 0.2837, 0.9227], ["O", 0.2384, 0.8525, 0.8947], ["Ti", 0.2121, 0.2254, 0.8458], ["Ti", 0.3404, 0.4887, 0.6775], ["Ti", 0.5355, 0.8346, 0.7313], ["O", 0.5442, 0.7394, 0.8584], ["O", 0.6958, 0.3038, 0.8424], ["O", 0.3743, 0.1679, 0.6548], ["Ti", 0.5411, 0.1873, 0.6747], ["Er", 0.101, 0.0097, 0.7552], ["O", 0.2336, 0.0811, 0.9027], ["Er", 0.4023, 0.818, 0.872], ["O", 0.9838, 0.5457, 0.8238], ["O", 0.0268, 0.0201, 0.6594], ["O", 0.9997, 0.4856, 0.9588]]}, "definitions": "The barrier for holes is the channel's valence edge less the insulator's, and that for electrons is the insulator's conduction edge less the channel's. By our own rule, the glass's valence edge passes over one filled level for every 20 anions, which in oxides usually puts it 0.2 to 0.7 eV under the highest, and with nitrogen can put it further. Its conduction edge passes over up to as many empty levels that are spread over fewer than ten atoms.", "run_times": ["r²SCAN and HSE06 on the channel's crystal in our DFT code (4 atoms): 11 s on 16 vCPUs (Intel Xeon).", "melt, quench and vibrations of the glass with PET-MAD, 6 runs (99 atoms): 1,523 to 1,860 s each on 4 vCPUs (AMD EPYC).", "r²SCAN relaxation of the glass in our DFT code, 6 runs (99 atoms): 269 to 565 s each on 16 vCPUs (Intel Xeon).", "levels of the glass in our DFT code, once with HSE06 and twice with dielectric-dependent PBE0, 6 runs (99 atoms): 310 to 851 s each on 16 vCPUs (Intel Xeon).", "melt and quench of the insulator on the channel with PET-MAD, 10 runs (287 atoms): 720 to 1,606 s each on 16 vCPUs (AMD EPYC, Intel Xeon).", "r²SCAN relaxation of the stack in our DFT code, 10 runs (377 atoms): 509 to 1,516 s each on 16 vCPUs (AMD EPYC, Intel Xeon)."]}